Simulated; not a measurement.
{"material": "amorphous Sn₅₅Ga₂₁In₁₉Zn₅ oxide", "family": "amorphous oxide semiconductors", "design": {"base": "Sn", "second": "Zn", "second_percent": 5, "third": "Ga", "third_percent": 21, "fourth": "In", "fourth_percent": 19}, "nominal_atomic_percent": {"Ga": 7.64, "In": 6.91, "O": 63.64, "Sn": 20.0, "Zn": 1.82}, "method": "The learned potential PET-MAD-S 1.6 cooled 6 melts of about 100 atoms (starting temperature 3400 to 4100 K) at 75 to 89 K/ps, with its pressure corrected to DFT's, to 45% of their starting temperature, and then to 300 K in a few ps. r²SCAN+rVV10 then relaxed each glass's atoms and volume at 0 K. Springs kept the hot anions from pairing. So fast a quench leaves more disorder than a real glass has, and the composition may really crystallise or unmix. VASP then calculated the cells in r²SCAN+rVV10 at one k-point, without spin. A cell counts as relaxed if no force is over 0.15 eV/Å. A learned potential proposes how the ions follow a strain or a field, and directions in which it slides are pinned. That can leave one cell's modulus a fifth too high. The moduli are Voigt's averages, an upper bound. Neighbours are counted within 1.32 times the cation's usual distance to its three nearest anions, and their means are over the cations. The mean bond length averages each kind of bond's median. The formation energy is from the elements' crystals and molecules, whose runs had their own cutoff and k-meshes, with no correction. The electrons' responses are plain r²SCAN's. ε∞ is from our DFT code, by perturbation theory on a 3×3×3 mesh, with the cells as VASP had relaxed them. The ions' part of κ is VASP's, with Born charges from a finite field at one k-point. The spectrum is VASP's, of independent electrons on a 3×3×3 mesh, with the empty bands raised by HSE06's shift. Tauc's line is fitted where α is 30,000 to 200,000 per cm, and no gap is given where it ends well below the cells' lowest transitions. The index is at 633 nm, from our DFT code's ε∞, with that spectrum's dispersion.", "check_against_measurements": {"summary": "Against measurements on dense films and bulk glasses of oxides and oxynitrides, this method's mean error, and its root-mean-square error in a change, were: density 1% low and 5% (45 cases); Young's modulus 18% low and 21% (29 cases); index 1% high and 3% (34 cases); dielectric constant κ 3% low and 37% (76 cases); Tauc gap 13% low and 23% (31 cases, and 1 with no value). Over amorphous materials of all sorts, they were 1% high and 2% for 50 bond lengths, and 1% high and 13% for 53 coordination numbers. No formation energy or thermal conductivity was compared. Those cases had ε∞ from VASP's finite field at one k-point, so the index and κ with our DFT code's ε∞ haven't been compared with measurements.", "properties": {"density": {"bar": "met", "least_change_taken_as_resolved": "12%"}, "Young's modulus": {"bar": "missed, with an error in a change of 21% (23% among films), against a bar of 11% and 64% for predicting no change", "least_change_taken_as_resolved": "26%"}, "refractive index": {"bar": "missed, with an error in a change of 4.1% among films, against a bar of 3.5% and 19% for predicting no change", "least_change_taken_as_resolved": "7%"}, "dielectric constant κ": {"bar": "missed, with an error in a change of 37% (45% among films), against a bar of 15% and 90% for predicting no change", "least_change_taken_as_resolved": "57%"}, "mean bond length": {"bar": "missed, with an error in a change of 2.7% among films, against a bar of 2% and 22% for predicting no change", "least_change_taken_as_resolved": "4%"}, "mean coordination number": {"bar": "missed, with an error in a change of 13% (15% among films), against a bar of 10% and 69% for predicting no change", "least_change_taken_as_resolved": "17%"}}}, "density_g_per_cm3": {"mean": 6.281, "standard_error": 0.04, "cells": 6}, "youngs_modulus_gpa": {"mean": 116.254, "standard_error": 4.134, "cells": 6}, "refractive_index": {"mean": 2.095, "standard_error": 0.003, "cells": 4}, "static_dielectric_constant": {"mean": 13.403, "standard_error": 0.309, "cells": 4}, "mean_coordination": {"mean": 5.419, "standard_error": 0.032, "cells": 6}, "mean_bond_length_angstrom": {"mean": 2.047, "standard_error": 0.002, "cells": 6}, "formation_energy_ev_per_atom": {"mean": -1.784, "standard_error": 0.007, "cells": 6}, "reuss_lower_bound_on_youngs_modulus_gpa": 105.682, "neighbours": {"Ga": {"O": {"number": 4.622, "median_distance_angstrom": 1.894}}, "In": {"O": {"number": 5.659, "median_distance_angstrom": 2.152}}, "O": {"Ga": {"number": 0.547, "median_distance_angstrom": 1.894}, "In": {"number": 0.611, "median_distance_angstrom": 2.152}, "Sn": {"number": 1.811, "median_distance_angstrom": 2.061}, "Zn": {"number": 0.126, "median_distance_angstrom": 2.005}}, "Sn": {"O": {"number": 5.733, "median_distance_angstrom": 2.061}}, "Zn": {"O": {"number": 4.364, "median_distance_angstrom": 2.005}}}, "notes_on_the_results": {"remarks": ["HSE06's highest filled and lowest empty levels at Γ, which may be a defect's, lie 2.44, 2.36, 2.20, 2.54 eV apart in the cells. It puts the six levels on each side of the gap 1.15 eV further apart, on average, than r²SCAN does.", "No Tauc gap is given, since the fitted line ends below the cells' lowest transitions.", "The cells' own indices are 2.094, 2.091, 2.091, 2.105, and those cells' mean density is 6.272 g/cm³."]}, "run_times": ["r²SCAN response to a field in our DFT code, 4 runs (99 to 102 atoms): 27 to 33 s each on one H100."]}